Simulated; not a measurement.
{"formula": "LuIr2", "space_group": "Fd-3m", "property": "relaxed structure and ground state", "method": {"name": "r²SCANh", "program": "dft", "in_general": "The crystal is relaxed with density functional theory in a plane-wave PAW code, using r²SCANh, a hybrid of r²SCAN with a tenth of exact exchange, with spin. DFT starts from a learned potential's guess (PET-MAD or PET-OMat) where that lies near the starting structure, and from the starting structure too where the guess goes far. A few collinear magnetic orders are tried wherever a moment survives, and the relaxation keeps the starting symmetry unless such an order lowers it. All this is at 0 K, for perfectly ordered crystals, without zero-point energy, spin–orbit coupling, a Hubbard U or long-range dispersion forces. Here r²SCAN relaxes each crystal first and searches its magnetic orders. r²SCANh then relaxes it again on a coarser k-mesh, and its energy is corrected to the usual mesh by the change that r²SCAN shows between the two. That leaves an error of about 2 meV per atom in an insulator, and up to 20 in a metal. Where both functionals give a crystal no moments and a gap of over 0.15 eV, and r²SCAN shows that the coarser mesh displaces its structure, that is corrected in the same way."}, "notes": ["r²SCANh began from r²SCAN's result, and ran on a coarser k-mesh. Its energy is corrected to the usual mesh by the change that r²SCAN shows between the two, which in a metal leaves it uncertain by 5 to 20 meV per atom."], "values": {"volume_Å3_per_atom": 17.23, "density_g_per_cm3": 17.97, "formation_energy_eV_per_atom": -0.903, "band_gap_eV": 0.0, "magnetic_order": "none"}, "structure": {"origin_choice": 2, "cell": {"a": 7.451}, "sites": [["Lu", "8a", 0.125, 0.125, 0.125], ["Ir", "16d", 0.5, 0.5, 0.5]], "relaxed_in": "r²SCANh", "starting_structure": "a measured one from the Crystallography Open Database", "before_relaxation": {"space_group": "Fd-3m", "origin_choice": 2, "cell": {"a": 7.453}, "sites": [["Lu", "8a", 0.125, 0.125, 0.125], ["Ir", "16d", 0.5, 0.5, 0.5]]}}, "measured": ["Measured at an unlisted temperature: a = 7.453 Å (Takano et al., Solid State Communications 61, 611, 1987; COD 1522985). The relaxed volume is 0.1% smaller."], "notes_on_the_results": {"notes": ["Relaxed LuIr₂: space group Fd-3m, 6 atoms in the primitive cell, 17.23 Å³ per atom, 17.97 g/cm³", "Neighbours: Lu has 12 Ir at 3.09 Å and 4 Lu at 3.23 Å. Ir has 6 Ir at 2.63 Å and 6 Lu at 3.09 Å [icosahedron].", "Formation energy: −0.903 eV per atom, from hcp Lu (space group P6_3/mmc, ferromagnetic in the lowest state that our search found in r²SCANh, unlike the real metal) and fcc Ir (space group Fm-3m).", "Magnetism: no moments. No lower state with moments came from a search in r²SCAN, or from a start with high spins in r²SCANh.", "r²SCAN had relaxed the crystal to 17.32 Å³ per atom.", "Band gap (r²SCANh): none, so it is a metal."]}, "run_times": {"this_calculation": ["r²SCAN single point, 7 runs (6 atoms): from 3 s (7×7×7 k-mesh, light settings) to 6 s (1,024 k-points) on 4 vCPUs (AMD EPYC), summing to 29 s.", "r²SCAN relaxation (6 atoms, 7×7×7 k-mesh, 4 steps): 4 s on 4 vCPUs (AMD EPYC).", "r²SCANh single point, 3 runs (6 atoms, 5×5×5 k-mesh): from 12 s to 3.4 min (spin-polarised) on 16 vCPUs, summing to 5.9 min.", "r²SCANh relaxation (6 atoms, 5×5×5 k-mesh, 4 steps): 34 s on 16 vCPUs (AMD EPYC).", "Together these used 1.8 vCPU-hours."]}}